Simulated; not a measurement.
{"formula": "Zr6RhAl2", "space_group": "P-62m", "property": "relaxed structure and formation energy", "method": {"name": "r²SCAN", "program": "dft", "known_error": "On alloys and other crystals with few anions or none in our tests, it missed measured formation enthalpies by 0.05 eV per atom and volumes by 1.5% on average. Its competing phases and elements may have used one too. Put on one zero, their energies agreed within 0.13 meV per atom in nine of ten, but about one magnetic run in fifty ended in another state."}, "notes": ["A learned potential took the relaxation's first steps, and DFT finished it. No distortion of lower symmetry was looked for, except any that an order of spins or orbitals brings, so the crystal may be unstable against one.", "The hull is built from a list of measured and predicted phases of these elements, in the same method. Most of those were relaxed by a learned potential and then loosely by DFT, which in a few left the potential's cell as it was.", "In our tests the cohesive energies of 22 transition metals missed by 0.4 eV per atom on average, and a compound carries its elements' errors in proportion.", "The states at the Fermi level are averaged over about 0.1 eV.", "A label such as Zr1 counts that element's sites, in the structure's order.", "The formation energy is relative to ω-Zr (lower in r²SCAN than its usual form), fcc Rh and fcc Al.", "Our list of phases has no other structure of this formula, so none was compared."], "values": {"formation_energy_eV_per_atom": -0.465, "energy_above_hull_meV_per_atom": 1, "cohesive_energy_eV_per_atom": 5.66, "band_gap_eV": 0.0, "states_at_fermi_level_per_eV_per_atom": 1.12, "unenhanced_sommerfeld_coefficient_mJ_per_K2_per_mol_of_atoms": 2.64, "density_g_per_cm3": 6.27, "volume_Å3_per_atom": 20.71, "magnetic_order": "none", "dimensions_of_bonding": 3, "is_polar": false, "nearest_neighbours_Å": {"Zr–Rh": 2.67, "Zr–Al": 2.96}, "neighbours": {"Zr1": "4 Al at 2.96 Å, 8 Zr (2 at 3.18, 4 at 3.29 and 2 at 3.36 Å) and 1 Rh at 3.22 Å", "Zr2": "2 Rh at 2.67 Å (78° apart), 2 Al at 3.01 Å and 10 Zr at 3.18 to 3.61 Å", "Rh": "9 Zr (6 at 2.67 and 3 at 3.22 Å)", "Al": "9 Zr (6 at 2.96 and 3 at 3.01 Å)"}, "shortest_distances_of_other_pairs_Å": {"Rh–Rh": 3.36, "Al–Al": 3.36}, "lowest_mixture_of_other_formulas": [{"formula": "Zr3Al", "space_group": "Pm-3m", "share_of_atoms": 0.622, "formation_energy_eV_per_atom": -0.309, "structure_is_from": "the Materials Project"}, {"formula": "ZrRh", "space_group": "Pnma", "share_of_atoms": 0.222, "formation_energy_eV_per_atom": -0.871, "structure_is_from": "the Materials Project"}, {"formula": "Zr4Al3", "space_group": "P6/mmm", "share_of_atoms": 0.156, "formation_energy_eV_per_atom": -0.512, "structure_is_from": "the Materials Project"}], "energy_above_that_mixture_meV_per_atom": 1}, "structure": {"cell": {"a": 8.009, "c": 3.355}, "sites": [["Zr", "3f", 0.4026, 0, 0], ["Zr", "3g", 0.7401, 0, 0.5], ["Rh", "1a", 0, 0, 0], ["Al", "2d", "1/3", "2/3", 0.5]], "relaxed_in": "r²SCAN", "before_relaxation": {"source": "a calculated one from the Alexandria database", "space_group": "P-62m", "cell": {"a": 8.04, "c": 3.349}, "sites": [["Zr", "3f", 0.4016, 0, 0], ["Zr", "3g", 0.7376, 0, 0.5], ["Rh", "1a", 0, 0, 0], ["Al", "2d", "1/3", "2/3", 0.5]]}}, "notes_on_the_results": {"notes": ["The relaxed crystal is itself among the listed phases, one built by analogy with a form of Zr₆CoAl₂.", "No lower state came from starting with parallel or opposed spins."]}, "run_times": {"relaxation_and_ground_state": ["The learned potential PET-MAD, first guess at the structure, which DFT may not use (9 atoms): 13 s on 4 vCPUs (AMD EPYC).", "r²SCAN single point, 15 runs (9 atoms): from 11 s (275 k-points, light settings) to 85 s (275 k-points, spin-polarised, light settings) on 4 vCPUs (AMD EPYC), summing to 8.5 min.", "r²SCAN single point, 3 runs (18 atoms, 150 k-points, spin-polarised, light settings): 14 to 58 s each on 16 vCPUs (AMD EPYC), summing to 98 s.", "r²SCAN relaxation (9 atoms, 275 k-points, 5 steps): 19 s on 4 vCPUs (AMD EPYC).", "r²SCAN relaxation (9 atoms, 540 k-points, 4 steps): 16 s on 16 vCPUs (AMD EPYC).", "r²SCAN single point with band energies (9 atoms, 300 k-points, bands at 118 k-points): 22 s on 16 vCPUs (AMD EPYC).", "Together these used 72 vCPU-minutes."]}}